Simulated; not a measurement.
{"material": "amorphous Hf₃₁La₂₄Sr₂₄Al₂₁ oxide", "nominal_atomic_percent": {"Al": 8.28, "Hf": 12.23, "La": 9.47, "O": 60.55, "Sr": 9.47}, "how_its_cells_were_made": "The learned potential PET-MAD-S 1.6 cooled 6 melts of about 101 atoms (starting temperature 4200 to 4500 K) at 93 to 99 K/ps, with its pressure corrected to DFT's, to 45% of their starting temperature, and then to 300 K in a few ps. VASP, in r²SCAN+rVV10 without spin, then relaxed each glass's atoms and volume at 0 K. Springs kept the hot anions from pairing. So fast a quench leaves more disorder than a real glass has, and the composition may really crystallise or unmix.", "cell": "Number 3 of 6. One cell's values scatter about the glass's.", "atoms_in_the_cell": {"Al": 8, "Hf": 13, "La": 10, "O": 63, "Sr": 10}, "structure": {"method": "A learned potential's quench, last relaxed in r²SCAN+rVV10 by our DFT code.", "cubic_cell_side_angstrom": 11.635, "positions_angstrom": {"Al": [[0.16, 9.07, 5.39], [6.37, 0.33, 4.78], [0.74, 0.61, 4.18], [10.45, 5.49, 8.43], [7.78, 5.59, 7.43], [0.45, 4.8, 3.35], [1.51, 8.21, 8.16], [2.49, 10.37, 10.11]], "Hf": [[1.48, 2.36, 1.44], [5.83, 9.58, 3.02], [1.5, 4.7, 8.03], [11.2, 10.32, 8.71], [0.04, 5.39, 11.61], [4.98, 9.9, 8.7], [8.44, 0.12, 8.72], [0.4, 8.39, 11.4], [9.7, 6.48, 5.42], [9.6, 3.36, 1.36], [7.65, 11.49, 1.06], [2.37, 6.31, 5.28], [5.96, 7.87, 0.25]], "La": [[9.38, 11.08, 4.23], [6.38, 6.29, 4.05], [6.13, 2.78, 1.98], [3.62, 9.46, 5.6], [3.35, 2.97, 4.3], [2.63, 1.1, 7.57], [4.6, 6.6, 8.79], [11.32, 11.26, 1.04], [9.33, 7.85, 2.11], [5.86, 1.31, 10.13]], "O": [[5.65, 3.27, 11.37], [5.85, 0.73, 0.79], [11.21, 5.21, 4.79], [2.09, 6.82, 7.3], [10.47, 7.09, 11.59], [0.19, 5.54, 9.6], [8.1, 11.55, 10.69], [8.75, 6.26, 3.64], [5.93, 8.53, 9.96], [1.99, 1.26, 11.51], [10.2, 8.43, 4.92], [4.11, 11.05, 10.24], [10.98, 4.87, 1.95], [0.25, 8.34, 9.35], [5.17, 7.61, 2.16], [11.52, 8.92, 1.68], [5.08, 6.22, 11.18], [1.37, 0.49, 2.51], [5.65, 10.38, 5.03], [10.7, 1.25, 4.15], [1.9, 9.84, 0.06], [7.72, 1.95, 8.74], [1.33, 11.26, 9.14], [9.26, 9.85, 8.14], [0.68, 9.41, 7.08], [10.74, 10.07, 10.7], [3.83, 9.9, 3.13], [11.1, 3.96, 7.84], [11.13, 1.99, 0.88], [1.57, 4.09, 0.33], [6.23, 5.1, 8.03], [6.42, 9.76, 1.08], [3.5, 2.53, 1.99], [1.68, 2.86, 8.72], [1.52, 8.12, 4.84], [3.82, 10.85, 7.33], [4.54, 2.1, 8.41], [1.96, 1.19, 5.3], [6.92, 11.48, 3.14], [8.78, 5.82, 8.91], [5.15, 8.49, 7.29], [5.07, 4.53, 3.33], [7.84, 6.96, 6.32], [10.72, 6.65, 7.16], [7.29, 8.55, 3.82], [4.13, 7.02, 5.04], [7.86, 0.36, 5.76], [7.87, 4.28, 1.54], [5.43, 1.79, 4.81], [1.09, 3.18, 3.34], [8.46, 1.64, 1.56], [1.5, 6.84, 0.43], [10.42, 0.56, 8.46], [1.95, 5.77, 3.33], [9.22, 10.43, 1.93], [8.53, 4.5, 6.26], [2.9, 8.88, 9.11], [2.95, 5.16, 9.26], [7.77, 7.25, 0.31], [9.98, 4.07, 11.2], [0.19, 10.61, 4.59], [2.38, 4.43, 6.14], [6.6, 10.95, 8.32]], "Sr": [[10.38, 3.04, 5.81], [3.34, 3.19, 10.43], [8.89, 8.15, 9.91], [6.41, 2.82, 6.94], [11.32, 2.31, 9.88], [7.37, 9.27, 6.42], [2.14, 8.31, 2.46], [7.39, 4.88, 10.83], [3.58, 11.55, 1.22], [3.62, 5.39, 1.38]]}}, "density": {"method": "The volume that VASP's r²SCAN+rVV10 gave after the learned potential's quench.", "known_error": "It was 4% from the measured density (root mean square) in 45 oxide glasses and dense films.", "g_per_cm3": 6.12}, "thermal_conductivity": {"method": "Calculated by the harmonic theory of Allen and Feldman, in r²SCAN+rVV10 without spin, by our plane-wave PAW DFT code. That relaxed the cell's atoms again at its volume, to 0.003 eV/Å, and found its force constants by perturbation theory, at 500 eV and Γ. They were interpolated to 4×4×4 wavevectors, with the long-ranged forces of the Born charges. A mode's diffusivity sums its couplings to the others by the heat flux, and we gave that sum's delta function a Gaussian's standard deviation of 0.93 meV, which is four spacings of the lower half of the modes. The modes have Bose–Einstein statistics, and the structure is frozen at every temperature. Anharmonicity, the long free paths of sound waves, any electrons' heat and a film's interfaces are left out.", "known_error": "It usually reads low, and it failed its check on films. For about 55 bulk oxide glasses at room temperature, it gave a median 0.8 of the measured value, and 0.65 to 1.1 for eight in ten. About a quarter of those were measured as diffusivities, which we multiplied by our own heat capacities. For 19 oxide and nitride films the median was 0.8 too, but that range was 0.5 to 1.6, and it predicted the changes between one laboratory's films no better than assuming none. In–Zn and In–Ga–Zn oxides read 0.45 to 0.75, and no oxide of Hf or Zr could be checked. Other temperatures are nearly unchecked, and the cold values can be much lower still, as Si₃N₄'s was at 100 K.", "cautions": ["Some of these results are doubtful; see the notes after them."], "at_300_k_w_per_m_k": 0.667, "along_x_y_and_z_at_300_k_w_per_m_k": [0.651, 0.705, 0.646], "by_temperature_w_per_m_k": {"100 K": 0.374, "150 K": 0.488, "200 K": 0.57, "250 K": 0.627, "300 K": 0.667, "400 K": 0.717, "500 K": 0.744, "600 K": 0.761}, "notes_on_the_results": {"cautions": ["In this cell, some interpolated modes away from Γ are imaginary, and are left out."]}}, "dielectric_response": {"method": "Perturbation theory in r²SCAN+rVV10 by our DFT code, on a shifted 2×2×2 mesh, with the ions' part from the harmonic modes at Γ. One soft mode can dominate that part in a cell.", "known_error": "These weren't themselves checked against measurements. In 356 oxide cells both constants were a median 2% above those of a method in VASP, whose static constant erred by about 25% against measured oxides. That one was 1.6 to 1.8 times too high for five of nine films with much La or Zr, and only 0.4 to 0.6 of the four highest measured constants, those of Nb₂O₅, SrTa₂O₆, LaLuO₃ and a bismuth borate.", "electronic_dielectric_constant": 3.62, "static_dielectric_constant": 17.0, "mean_born_charges_e": {"Al": 2.67, "Hf": 4.57, "La": 4.0, "O": -2.31, "Sr": 2.5}}, "run_times": ["r²SCAN+rVV10 relaxation, perturbation theory with a field and Allen–Feldman sums in our DFT code (104 atoms): 940 s on 16 vCPUs (AMD EPYC)."]}